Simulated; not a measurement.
{"material": "Zr₃Ga₂ on diamond(110)", "family": "contacts to diamond", "design": {"semiconductor": "diamond", "face": "(110)", "contact": "Zr3Ga2", "termination": null}, "name": "Zr₃Ga₂ on diamond(110)", "semiconductor": "diamond", "semiconductor_face": "(110)", "contact": "Zr3Ga2", "contact_structure": "relaxed from COD 1522710", "contact_space_group": "P4/mbm", "spin": "none, so any magnetic order is left out", "terminating_element": null, "segregated_element": null, "method": "Periodic cells of alternating semiconductor and contact, each with two interfaces and its own orientation of the contact, which takes the strain. The learned potential PET-MAD chose each cell's endings and arrangement. Our DFT code then relaxed all but the semiconductor's middle in r²SCAN (PAW, 480 eV). A barrier joins r²SCAN's Fermi level to the bulk's HSE06 band edges through the electrostatic potential in that middle, with spin–orbit coupling in the valence edge. It and the interface energy are means of the cell's two interfaces. The interface energy is against the bulk semiconductor and the strained contact, whose strain energy is the learned potential's, at the chemical potentials given, which are in the middle of any range that is left free, and against the pure element for any added atoms. That with no reservoir has each cell at the potentials that favour it least, of those that the two crystals allow. A relaxation has settled once its forces are under 0.12 eV/Å and the next step promises under 0.03 eV, or once they are under 0.35 eV/Å and two steps have gained under 0.03 eV.", "check_against_measurements": {"summary": "This method failed its comparison with measurements on such contacts. Against published hole barriers of 38 contacts on bare or terminated diamond, it was 0.62 eV off (root mean square), and 0.31 eV too high on average. The difference between two contacts or terminations was 0.66 eV off, which ties with the 0.67 eV of predicting none. Compounds and interface energies are unchecked. That comparison came before terminated faces were made to keep their order, and a rerun of most of those cases was no better. The calculated gap is 5.30 eV, against a measured 5.47 (as quoted by Baumann and Nemanich, Journal of Applied Physics 83, 2072, 1998). So these values are this method's, and aren't known to be a real contact's.", "properties": {}}, "notes": ["with one cell, the barrier is that of the arrangement found, and another search could give a different one", "every interface is clean and at 0 K; the search lets the outer 3 to 4 Å of each crystal mix, which for a reactive metal can take up most or all of the contact, as that may be only 11 Å thick", "the search is short and can miss the lowest arrangement, and the barriers have no image lowering or band bending", "the k-mesh is shifted to leave out the zone's centre, so states at a band's very edge aren't sampled; a negative barrier means that the Fermi level lies in the band, and its size is rough", "VASP supplied the band edges' small steps from the k-mesh to the true extrema, and the spin–orbit shift"], "electron_barrier_eV": 4.24, "hole_barrier_eV": 1.05, "hse06_band_gap_eV": 5.3, "interface_energy_J_per_m2": 3.1, "interface_energy_with_no_reservoir_J_per_m2": 3.41, "values_are": "means over the cells", "cells_without_a_result": 0, "barrier_standard_error_eV": 0.14, "barrier_standard_error_is": "from the 0.14 eV by which such a contact's cells usually scatter", "chemical_potentials_against_the_elements_eV": {"C": 0.0, "Zr": -0.52, "Ga": -0.78}, "cells": [{"contact_face": "(001)", "contact_strains_percent": [3.0, -2.9], "area_angstrom2": 53.8, "formula": "C171Ga12Zr22", "electron_barrier_eV": 4.24, "hole_barrier_eV": 1.05, "interface_energy_J_per_m2": 3.1, "rough_electron_barriers_at_the_semiconductors_upper_and_lower_faces_from_the_field_in_its_middle_eV": [4.11, 4.37], "k_mesh": [4, 4, 1], "largest_force_eV_per_angstrom": 0.3, "relaxation_settled": true, "thickest_mixed_layer_angstrom": 0.0, "contact_atoms": 34, "contact_atoms_over_3.6_angstrom_from_the_semiconductors": 19, "structure_from_the_learned_potential": {"lattice_angstrom": [[0.0, 7.121, 0.0], [-7.553, 0.0, 0.0], [-2.317, -3.424, 31.426]], "species": ["Zr", "Ga", "Ga", "Ga", "Ga", "Zr", "Zr", "Zr", "Zr", "Zr", "C", "C", "C", "C", "C", "C", "C", "C", "C", "C", "C", "C", "C", "C", "C", "C", "C", "C", "C", "C", "C", "C", "C", "C", "C", "C", "C", "C", "C", "C", "C", "C", "C", "C", "C", "C", "C", "C", "C", "C", "C", "C", "C", "C", "C", "C", "C", "C", "C", "C", "C", "C", "C", "C", "C", "C", "C", "C", "C", "C", "C", "C", "C", "C", "C", "C", "C", "C", "C", "C", "C", "C", "C", "C", "C", "C", "C", "C", "C", "C", "C", "C", "C", "C", "C", "C", "C", "C", "C", "C", "C", "C", "C", "C", "C", "C", "C", "C", "C", "C", "C", "C", "C", "C", "C", "C", "C", "C", "C", "C", "C", "C", "C", "C", "C", "C", "C", "C", "C", "C", "C", "C", "C", "C", "C", "C", "C", "C", "C", "C", "C", "C", "C", "C", "C", "C", "C", "C", "C", "C", "C", "C", "C", "C", "C", "C", "C", "C", "C", "C", "C", "C", "C", "C", "C", "C", "C", "C", "C", "C", "C", "C", "C", "C", "C", "C", "C", "C", "C", "C", "C", "Zr", "Zr", "Zr", "Zr", "Zr", "Zr", "Ga", "Ga", "Ga", "Ga", "Zr", "Zr", "Zr", "Zr", "Ga", "Ga", "Ga", "Ga", "Zr", "Zr", "Zr", "Zr", "Zr", "Zr"], "cartesian_positions_angstrom": [[-2.072, 1.248, -10.914], [-6.792, 0.408, -10.764], [-3.016, 5.658, -10.706], [-4.883, 2.1, -10.702], [-1.204, 3.884, -10.678], [-5.899, 4.871, -10.519], [-0.89, 6.127, -8.862], [-6.923, 2.504, -8.825], [-4.195, 7.092, -8.665], [-3.693, 3.584, -8.634], [-6.171, 4.907, -8.443], [-6.28, 5.402, -7.005], [-3.781, 1.776, -6.968], [-2.515, 6.206, -6.952], [-3.778, 5.376, -6.943], [-5.048, 2.609, -6.929], [-2.522, 2.635, -6.911], [-1.238, 1.864, -6.906], [-0.01, 6.21, -6.855], [-1.253, 5.388, -6.846], [-6.301, 1.799, -6.849], [-5.02, 6.226, -6.836], [-0.009, 2.644, -6.8], [-1.256, 0.874, -5.708], [-6.293, 4.441, -5.697], [-2.513, 0.017, -5.695], [-5.041, 3.572, -5.689], [-3.776, 0.882, -5.681], [-3.777, 4.44, -5.684], [-2.52, 3.569, -5.67], [-7.545, 0.01, -5.669], [-1.269, 4.439, -5.67], [-6.286, 0.874, -5.658], [-0.002, 3.592, -5.643], [-5.03, 0.002, -5.64], [-2.511, 6.235, -4.416], [-6.29, 5.346, -4.421], [-5.038, 2.672, -4.413], [-2.521, 2.674, -4.408], [-3.775, 1.784, -4.41], [-3.771, 5.346, -4.409], [0.0, 6.236, -4.401], [-1.262, 1.784, -4.412], [-6.298, 1.782, -4.4], [-7.556, 2.677, -4.393], [-5.03, 6.234, -4.391], [-1.258, 5.342, -4.403], [0.0, 0.0, -3.147], [-1.259, 4.451, -3.147], [0.0, 3.561, -3.147], [-1.259, 0.89, -3.147], [-5.036, 0.0, -3.147], [-6.294, 4.451, -3.147], [-5.036, 3.561, -3.147], [-6.294, 0.89, -3.147], [-2.518, 0.0, -3.147], [-3.777, 4.451, -3.147], [-2.518, 3.561, -3.147], [-3.777, 0.89, -3.147], [-6.294, 1.78, -1.888], [0.0, 6.231, -1.888], [-6.294, 5.341, -1.888], [0.0, 2.67, -1.888], [-3.777, 1.78, -1.888], [-5.036, 6.231, -1.888], [-3.777, 5.341, -1.888], [-5.036, 2.67, -1.888], [-1.259, 1.78, -1.888], [-2.518, 6.231, -1.888], [-1.259, 5.341, -1.888], [-2.518, 2.67, -1.888], [-5.036, 3.561, -0.629], [-6.294, 0.89, -0.629], [-5.036, 0.0, -0.629], [-6.294, 4.451, -0.629], [-2.518, 3.561, -0.629], [-3.777, 0.89, -0.629], [-2.518, 0.0, -0.629], [-3.777, 4.451, -0.629], [0.0, 3.561, -0.629], [-1.259, 0.89, -0.629], [0.0, 0.0, -0.629], [-1.259, 4.451, -0.629], [-3.777, 5.341, 0.629], [-5.036, 2.67, 0.629], [-3.777, 1.78, 0.629], [-5.036, 6.231, 0.629], [-1.259, 5.341, 0.629], [-2.518, 2.67, 0.629], [-1.259, 1.78, 0.629], [-2.518, 6.231, 0.629], [-6.294, 5.341, 0.629], [-7.553, 2.67, 0.629], [-6.294, 1.78, 0.629], [-7.553, 6.231, 0.629], [-2.518, 0.0, 1.888], [-3.777, 4.451, 1.888], [-2.518, 3.561, 1.888], [-3.777, 0.89, 1.888], [0.0, 0.0, 1.888], [-1.259, 4.451, 1.888], [0.0, 3.561, 1.888], [-1.259, 0.89, 1.888], [-5.036, 0.0, 1.888], [-6.294, 4.451, 1.888], [-5.036, 3.561, 1.888], [-6.294, 0.89, 1.888], [-1.259, 1.78, 3.147], [-2.518, 6.231, 3.147], [-1.259, 5.341, 3.147], [-2.518, 2.67, 3.147], [-6.294, 1.78, 3.147], [-7.553, 6.231, 3.147], [-6.294, 5.341, 3.147], [-7.553, 2.67, 3.147], [-3.777, 1.78, 3.147], [-5.036, 6.231, 3.147], [-3.777, 5.341, 3.147], [-5.036, 2.67, 3.147], [-5.031, -0.001, 4.401], [-6.296, 4.459, 4.406], [-6.293, 0.888, 4.4], [-5.041, 3.561, 4.406], [-7.55, 3.561, 4.4], [-1.256, 4.451, 4.406], [-2.517, 3.565, 4.403], [-3.78, 4.447, 4.408], [-7.556, 0.001, 4.404], [-2.521, -0.006, 4.41], [-3.774, 0.891, 4.406], [-1.264, 0.887, 4.409], [-5.033, 6.235, 5.66], [-6.297, 5.348, 5.662], [-6.291, 1.789, 5.646], [-7.558, 6.237, 5.665], [-1.262, 5.344, 5.666], [-0.002, 2.675, 5.66], [-5.026, 2.674, 5.668], [-3.774, 5.345, 5.668], [-2.514, 2.676, 5.664], [-2.518, 6.234, 5.677], [-1.261, 1.783, 5.67], [-3.768, 1.784, 5.666], [-5.038, 7.122, 6.91], [-0.005, 3.566, 6.907], [-6.292, 4.453, 6.912], [-6.294, 0.904, 6.904], [-7.543, 7.122, 6.93], [-2.518, 3.562, 6.927], [-1.264, 4.454, 6.929], [-5.033, 3.562, 6.932], [-3.782, 0.892, 6.927], [-2.519, 7.131, 6.933], [-3.771, 4.451, 6.945], [-1.254, 0.886, 6.945], [-5.023, 6.214, 8.162], [-0.013, 2.653, 8.156], [-6.303, 1.798, 8.172], [-6.284, 5.356, 8.175], [-7.548, 6.215, 8.19], [-5.038, 2.653, 8.189], [-3.775, 1.796, 8.199], [-1.258, 5.355, 8.202], [-2.514, 6.24, 8.207], [-2.518, 2.68, 8.209], [-3.775, 5.353, 8.212], [-1.259, 1.79, 8.212], [-5.031, 0.044, 9.31], [-0.003, 3.596, 9.31], [-6.3, 4.393, 9.333], [-6.288, 0.841, 9.334], [-7.507, 7.113, 9.427], [-5.077, 3.546, 9.429], [-2.527, 0.035, 9.439], [-2.509, 3.6, 9.44], [-1.243, 4.416, 9.486], [-3.789, 0.859, 9.487], [-1.207, 0.874, 9.555], [-3.831, 4.437, 9.553], [-1.037, 1.438, 10.969], [-3.996, 5.002, 10.967], [-1.603, 6.16, 11.207], [-3.431, 2.603, 11.208], [-5.843, 0.04, 11.282], [-6.747, 3.59, 11.282], [-0.746, 1.411, 13.045], [-4.292, 4.978, 13.042], [-7.232, 5.797, 13.274], [-5.355, 2.239, 13.282], [-3.498, 0.512, 13.337], [-1.532, 4.065, 13.334], [-1.936, 6.225, 15.107], [-5.725, 0.099, 15.127], [-6.848, 3.679, 15.129], [-3.108, 2.684, 15.113], [-5.337, 2.265, 16.978], [-7.255, 5.826, 16.984], [-1.562, 4.08, 16.989], [-3.481, 0.514, 16.962], [-0.636, 1.391, 16.97], [-4.399, 4.946, 17.092], [-1.913, 6.268, 18.847], [-5.734, 0.15, 18.849], [-6.893, 3.682, 18.851], [-3.076, 2.598, 18.866]]}, "structure_relaxed_in_r2scan": {"lattice_angstrom": [[0.0, 7.121, 0.0], [-7.553, 0.0, 0.0], [-2.353, -3.463, 31.36]], "species": ["Zr", "Ga", "Ga", "Ga", "Ga", "Zr", "Zr", "Zr", "Zr", "Zr", "C", "C", "C", "C", "C", "C", "C", "C", "C", "C", "C", "C", "C", "C", "C", "C", "C", "C", "C", "C", "C", "C", "C", "C", "C", "C", "C", "C", "C", "C", "C", "C", "C", "C", "C", "C", "C", "C", "C", "C", "C", "C", "C", "C", "C", "C", "C", "C", "C", "C", "C", "C", "C", "C", "C", "C", "C", "C", "C", "C", "C", "C", "C", "C", "C", "C", "C", "C", "C", "C", "C", "C", "C", "C", "C", "C", "C", "C", "C", "C", "C", "C", "C", "C", "C", "C", "C", "C", "C", "C", "C", "C", "C", "C", "C", "C", "C", "C", "C", "C", "C", "C", "C", "C", "C", "C", "C", "C", "C", "C", "C", "C", "C", "C", "C", "C", "C", "C", "C", "C", "C", "C", "C", "C", "C", "C", "C", "C", "C", "C", "C", "C", "C", "C", "C", "C", "C", "C", "C", "C", "C", "C", "C", "C", "C", "C", "C", "C", "C", "C", "C", "C", "C", "C", "C", "C", "C", "C", "C", "C", "C", "C", "C", "C", "C", "C", "C", "C", "C", "C", "C", "Zr", "Zr", "Zr", "Zr", "Zr", "Zr", "Ga", "Ga", "Ga", "Ga", "Zr", "Zr", "Zr", "Zr", "Ga", "Ga", "Ga", "Ga", "Zr", "Zr", "Zr", "Zr", "Zr", "Zr"], "cartesian_positions_angstrom": [[-2.009, 1.29, -10.87], [-6.761, 0.468, -10.761], [-2.986, 5.722, -10.688], [-4.823, 2.147, -10.694], [-1.21, 3.929, -10.674], [-5.82, 4.934, -10.588], [-0.752, 6.153, -8.874], [-6.911, 2.641, -8.846], [-4.244, 7.163, -8.596], [-3.62, 3.636, -8.606], [-6.136, 4.912, -8.479], [-6.269, 5.403, -7.004], [-3.778, 1.78, -6.947], [-2.507, 6.212, -6.932], [-3.764, 5.374, -6.951], [-5.041, 2.615, -6.898], [-2.511, 2.617, -6.875], [-1.249, 1.863, -6.844], [-0.004, 6.204, -6.846], [-1.265, 5.364, -6.869], [-6.271, 1.778, -6.845], [-5.023, 6.193, -6.81], [-0.002, 2.6, -6.817], [-1.259, 0.86, -5.695], [-6.296, 4.448, -5.698], [-2.514, 0.007, -5.69], [-5.039, 3.578, -5.701], [-3.773, 0.875, -5.667], [-3.78, 4.448, -5.678], [-2.523, 3.57, -5.665], [-7.548, -0.001, -5.664], [-1.267, 4.441, -5.681], [-6.284, 0.858, -5.659], [-0.0, 3.587, -5.673], [-5.03, -0.004, -5.635], [-2.516, 6.228, -4.413], [-6.29, 5.343, -4.419], [-5.037, 2.673, -4.412], [-2.52, 2.669, -4.404], [-3.777, 1.78, -4.416], [-3.776, 5.34, -4.41], [-0.001, 6.225, -4.4], [-1.256, 1.791, -4.41], [-6.296, 1.783, -4.405], [-7.551, 2.68, -4.405], [-5.031, 6.226, -4.388], [-1.262, 5.341, -4.405], [0.0, 0.0, -3.147], [-1.259, 4.451, -3.147], [0.0, 3.561, -3.147], [-1.259, 0.89, -3.147], [-5.036, 0.0, -3.147], [-6.294, 4.451, -3.147], [-5.036, 3.561, -3.147], [-6.294, 0.89, -3.147], [-2.518, 0.0, -3.147], [-3.777, 4.451, -3.147], [-2.518, 3.561, -3.147], [-3.777, 0.89, -3.147], [-6.294, 1.78, -1.888], [0.0, 6.231, -1.888], [-6.294, 5.341, -1.888], [0.0, 2.67, -1.888], [-3.777, 1.78, -1.888], [-5.036, 6.231, -1.888], [-3.777, 5.341, -1.888], [-5.036, 2.67, -1.888], [-1.259, 1.78, -1.888], [-2.518, 6.231, -1.888], [-1.259, 5.341, -1.888], [-2.518, 2.67, -1.888], [-5.036, 3.561, -0.629], [-6.294, 0.89, -0.629], [-5.036, 0.0, -0.629], [-6.294, 4.451, -0.629], [-2.518, 3.561, -0.629], [-3.777, 0.89, -0.629], [-2.518, 0.0, -0.629], [-3.777, 4.451, -0.629], [0.0, 3.561, -0.629], [-1.259, 0.89, -0.629], [0.0, 0.0, -0.629], [-1.259, 4.451, -0.629], [-3.777, 5.341, 0.629], [-5.036, 2.67, 0.629], [-3.777, 1.78, 0.629], [-5.036, 6.231, 0.629], [-1.259, 5.341, 0.629], [-2.518, 2.67, 0.629], [-1.259, 1.78, 0.629], [-2.518, 6.231, 0.629], [-6.294, 5.341, 0.629], [-7.553, 2.67, 0.629], [-6.294, 1.78, 0.629], [-7.553, 6.231, 0.629], [-2.518, 0.0, 1.888], [-3.777, 4.451, 1.888], [-2.518, 3.561, 1.888], [-3.777, 0.89, 1.888], [0.0, 0.0, 1.888], [-1.259, 4.451, 1.888], [0.0, 3.561, 1.888], [-1.259, 0.89, 1.888], [-5.036, 0.0, 1.888], [-6.294, 4.451, 1.888], [-5.036, 3.561, 1.888], [-6.294, 0.89, 1.888], [-1.259, 1.78, 3.147], [-2.518, 6.231, 3.147], [-1.259, 5.341, 3.147], [-2.518, 2.67, 3.147], [-6.294, 1.78, 3.147], [-7.553, 6.231, 3.147], [-6.294, 5.341, 3.147], [-7.553, 2.67, 3.147], [-3.777, 1.78, 3.147], [-5.036, 6.231, 3.147], [-3.777, 5.341, 3.147], [-5.036, 2.67, 3.147], [-5.035, -0.006, 4.403], [-6.293, 4.446, 4.405], [-6.292, 0.888, 4.406], [-5.031, 3.56, 4.408], [-7.554, 3.557, 4.402], [-1.259, 4.448, 4.409], [-2.516, 3.556, 4.409], [-3.771, 4.45, 4.412], [-7.551, -0.004, 4.41], [-2.516, -0.001, 4.405], [-3.778, 0.886, 4.406], [-1.256, 0.887, 4.409], [-5.035, 6.226, 5.663], [-6.294, 5.341, 5.659], [-6.298, 1.776, 5.664], [-7.557, 6.228, 5.673], [-1.264, 5.341, 5.671], [-0.005, 2.666, 5.659], [-5.04, 2.666, 5.671], [-3.779, 5.334, 5.674], [-2.518, 2.666, 5.672], [-2.523, 6.228, 5.667], [-1.261, 1.778, 5.669], [-3.781, 1.779, 5.666], [-5.029, 7.122, 6.904], [-0.006, 3.556, 6.903], [-6.296, 4.45, 6.918], [-6.295, 0.886, 6.925], [-7.557, 7.122, 6.927], [-2.516, 3.562, 6.921], [-1.257, 4.446, 6.939], [-5.042, 3.559, 6.93], [-3.776, 0.89, 6.937], [-2.522, 7.118, 6.922], [-3.779, 4.442, 6.949], [-1.266, 0.887, 6.946], [-5.03, 6.217, 8.172], [-0.012, 2.656, 8.171], [-6.302, 1.798, 8.182], [-6.293, 5.358, 8.18], [-7.55, 6.224, 8.202], [-5.044, 2.663, 8.205], [-3.789, 1.796, 8.203], [-1.252, 5.357, 8.203], [-2.514, 6.234, 8.203], [-2.529, 2.675, 8.199], [-3.776, 5.354, 8.197], [-1.267, 1.793, 8.198], [-5.029, 0.046, 9.299], [-0.013, 3.606, 9.298], [-6.29, 4.417, 9.357], [-6.308, 0.856, 9.36], [-7.528, 7.131, 9.422], [-5.07, 3.573, 9.424], [-2.544, 0.047, 9.394], [-2.498, 3.606, 9.394], [-1.249, 4.414, 9.493], [-3.794, 0.854, 9.495], [-1.232, 0.882, 9.53], [-3.81, 4.443, 9.525], [-1.131, 1.493, 10.943], [-3.919, 5.056, 10.94], [-1.654, 6.201, 11.175], [-3.391, 2.642, 11.176], [-5.757, 0.036, 11.296], [-6.832, 3.592, 11.294], [-0.751, 1.428, 13.04], [-4.292, 4.991, 13.04], [-7.234, 5.8, 13.256], [-5.363, 2.24, 13.268], [-3.512, 0.521, 13.328], [-1.529, 4.076, 13.319], [-1.911, 6.242, 15.075], [-5.729, 0.09, 15.09], [-6.871, 3.668, 15.095], [-3.122, 2.696, 15.09], [-5.339, 2.259, 16.918], [-7.274, 5.834, 16.938], [-1.556, 4.079, 16.943], [-3.488, 0.508, 16.902], [-0.628, 1.389, 16.933], [-4.422, 4.933, 17.027], [-1.954, 6.266, 18.789], [-5.733, 0.12, 18.768], [-6.845, 3.689, 18.768], [-3.1, 2.638, 18.774]]}}], "notes_on_the_results": {"notes": ["the search could add or remove atoms at the chemical potentials given, as if from a reservoir, and the interface energy includes what that gained; had the two crystals been their only source, with pure elements left over, the same cells would give 3.41 J/m², or less if those elements reacted in turn"]}, "run_times": ["structure search with the learned potential PET-MAD, 3 runs (190 to 218 atoms): 1,164 to 1,359 s each on 16 vCPUs (AMD EPYC).", "r²SCAN relaxation in our DFT code (205 atoms): 162 s on 16 vCPUs (AMD EPYC).", "r²SCAN single point in our DFT code (205 atoms): 658 s on 16 vCPUs (Intel Xeon)."]}